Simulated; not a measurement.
{"series": "surface segregation, as the face changes (dopant: Zn; its sublattice: cation sites; crystal: GaAs; cover: none; strain: strained by −3.0% in its plane)", "what_changes": "the face", "about": "These values are gathered from the members' own records, and the series may have further members that aren't given here. A pair of members is compared in the methods that have both. The methods disagree on it if two put it in opposite orders, each by more than any stated margin, and it's otherwise too close to tell if one is within that margin. Signs are counted likewise. A percentage is null where the mean size is within the margin. Agreement between methods doesn't show that they're right.", "quantities": [{"quantity": "the segregation energy from a deep layer to the lowest site in the outermost layer of the atoms that it replaces, with any cover left in place, in eV", "methods_and_checks": ["Plane-wave PAW DFT on slabs in the DFT code, with no zero-point terms. The structures were relaxed with r²SCAN+rVV10, and any other method is a single point on those. This sort of step missed our check against measurements. Against 6 measured segregation enthalpies on Si(001) and Ge(001), r²SCAN+rVV10 was off by 0.29 eV on average (53% of their mean size), and too low in 4. On the same structures the error was 0.30 eV (53%) in HSE06-D3(BJ), 0.26 eV (47%) in rev-vdW-DF2, 0.28 eV (51%) in RPBE. Of 9 differences over 0.3 eV between those cases, r²SCAN+rVV10 had the right sign in 8, and was off by 0.39 eV (72%) on average. The references are all one laboratory's, from growth that may not have reached equilibrium, and no compound was checked. RPBE has no dispersion term, so can put a state that dispersion binds, as it does a large adsorbed molecule, far too high. The methods' agreement is therefore also counted without it. "], "members": [{"member": "(001)-c(4×4)β", "note": "The program warned of one of its states in HSE06-D3(BJ).", "r²SCAN+rVV10": 0.02, "HSE06-D3(BJ)": -0.02, "rev-vdW-DF2": 0.08, "RPBE": 0.06}, {"member": "(110)", "note": "The program warned of one of its states in HSE06-D3(BJ).", "r²SCAN+rVV10": 0.0, "HSE06-D3(BJ)": -0.03, "rev-vdW-DF2": 0.02, "RPBE": -0.02}], "agreement": {"margin": 0.03, "all methods but RPBE": {"on_each_member's_sign": {"agree": 0, "disagree": 0, "too_close_to_tell": 2}, "on_each_pair's_order": {"agree": 0, "disagree": 0, "too_close_to_tell": 1}}, "all methods": {"on_each_member's_sign": {"agree": 0, "disagree": 0, "too_close_to_tell": 2}, "on_each_pair's_order": {"agree": 0, "disagree": 0, "too_close_to_tell": 1}}, "HSE06-D3(BJ) against r²SCAN+rVV10": {"on_each_member's_sign": {"agree": 0, "disagree": 0, "too_close_to_tell": 2}, "on_each_pair's_order": {"agree": 0, "disagree": 0, "too_close_to_tell": 1}, "mean_difference": -0.035, "mean_absolute_difference_as_percent_of_the_mean_size": null, "mean_absolute_difference_in_changes_between_members_as_percent_of_their_mean_size": null}, "rev-vdW-DF2 against r²SCAN+rVV10": {"on_each_member's_sign": {"agree": 0, "disagree": 0, "too_close_to_tell": 2}, "on_each_pair's_order": {"agree": 0, "disagree": 0, "too_close_to_tell": 1}, "mean_difference": 0.04, "mean_absolute_difference_as_percent_of_the_mean_size": null, "mean_absolute_difference_in_changes_between_members_as_percent_of_their_mean_size": null}, "RPBE against r²SCAN+rVV10": {"on_each_member's_sign": {"agree": 0, "disagree": 0, "too_close_to_tell": 2}, "on_each_pair's_order": {"agree": 0, "disagree": 0, "too_close_to_tell": 1}, "mean_difference": 0.01, "mean_absolute_difference_as_percent_of_the_mean_size": null, "mean_absolute_difference_in_changes_between_members_as_percent_of_their_mean_size": null}}}, {"quantity": "the segregation energy from a deep layer to the lowest site in the second outermost layer of the atoms that it replaces, with any cover left in place, in eV", "methods_and_checks": ["Plane-wave PAW DFT on slabs in the DFT code, with no zero-point terms. The structures were relaxed with r²SCAN+rVV10, and any other method is a single point on those. This sort of step missed our check against measurements. Against 6 measured segregation enthalpies on Si(001) and Ge(001), r²SCAN+rVV10 was off by 0.29 eV on average (53% of their mean size), and too low in 4. On the same structures the error was 0.30 eV (53%) in HSE06-D3(BJ), 0.26 eV (47%) in rev-vdW-DF2, 0.28 eV (51%) in RPBE. Of 9 differences over 0.3 eV between those cases, r²SCAN+rVV10 had the right sign in 8, and was off by 0.39 eV (72%) on average. The references are all one laboratory's, from growth that may not have reached equilibrium, and no compound was checked. RPBE has no dispersion term, so can put a state that dispersion binds, as it does a large adsorbed molecule, far too high. The methods' agreement is therefore also counted without it. "], "members": [{"member": "(001)-c(4×4)β", "note": "The program warned of one of its states in HSE06-D3(BJ).", "r²SCAN+rVV10": 0.0, "HSE06-D3(BJ)": -0.01, "rev-vdW-DF2": 0.0, "RPBE": -0.01}, {"member": "(110)", "note": "The program warned of one of its states in HSE06-D3(BJ).", "r²SCAN+rVV10": 0.0, "HSE06-D3(BJ)": -0.01, "rev-vdW-DF2": -0.02, "RPBE": -0.05}], "agreement": {"margin": 0.03, "all methods but RPBE": {"on_each_member's_sign": {"agree": 0, "disagree": 0, "too_close_to_tell": 2}, "on_each_pair's_order": {"agree": 0, "disagree": 0, "too_close_to_tell": 1}}, "all methods": {"on_each_member's_sign": {"agree": 0, "disagree": 0, "too_close_to_tell": 2}, "on_each_pair's_order": {"agree": 0, "disagree": 0, "too_close_to_tell": 1}}, "HSE06-D3(BJ) against r²SCAN+rVV10": {"on_each_member's_sign": {"agree": 0, "disagree": 0, "too_close_to_tell": 2}, "on_each_pair's_order": {"agree": 0, "disagree": 0, "too_close_to_tell": 1}, "mean_difference": -0.01, "mean_absolute_difference_as_percent_of_the_mean_size": null, "mean_absolute_difference_in_changes_between_members_as_percent_of_their_mean_size": null}, "rev-vdW-DF2 against r²SCAN+rVV10": {"on_each_member's_sign": {"agree": 0, "disagree": 0, "too_close_to_tell": 2}, "on_each_pair's_order": {"agree": 0, "disagree": 0, "too_close_to_tell": 1}, "mean_difference": -0.01, "mean_absolute_difference_as_percent_of_the_mean_size": null, "mean_absolute_difference_in_changes_between_members_as_percent_of_their_mean_size": null}, "RPBE against r²SCAN+rVV10": {"on_each_member's_sign": {"agree": 0, "disagree": 0, "too_close_to_tell": 2}, "on_each_pair's_order": {"agree": 0, "disagree": 0, "too_close_to_tell": 1}, "mean_difference": -0.03, "mean_absolute_difference_as_percent_of_the_mean_size": null, "mean_absolute_difference_in_changes_between_members_as_percent_of_their_mean_size": null}}}]}